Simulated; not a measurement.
{"formula": "Ni2NbAl", "space_group": "Fm-3m", "property": "relaxed structure and ground state", "method": {"name": "LAK", "program": "VASP 6.6.1", "in_general": "The crystal is relaxed with density functional theory in VASP, a plane-wave PAW code, using LAK, a meta-GGA functional, with spin. DFT starts from a learned potential's guess (PET-MAD or PET-OMat) where that lies near the starting structure, and from the starting structure too where the guess goes far. A few collinear magnetic orders are tried wherever a moment survives, and the relaxation keeps the starting symmetry unless such an order lowers it. All this is at 0 K, for perfectly ordered crystals, without zero-point energy, spin–orbit coupling, a Hubbard U or long-range dispersion forces. VASP gives the energies, forces and stresses, and our own optimiser moves the atoms and the cell, with the stress corrected for the finite cutoff."}, "structure": {"cell": {"a": 6.018}, "sites": [["Ni", "8c", 0.25, 0.25, 0.25], ["Nb", "4a", 0, 0, 0], ["Al", "4b", 0.5, 0.5, 0.5]], "relaxed_in": "LAK", "starting_structure": "a calculated one from the Materials Project", "before_relaxation": {"space_group": "Fm-3m", "cell": {"a": 5.961}, "sites": [["Ni", "8c", 0.25, 0.25, 0.25], ["Nb", "4a", 0, 0, 0], ["Al", "4b", 0.5, 0.5, 0.5]]}}, "values": {"volume_Å3_per_atom": 13.62, "density_g_per_cm3": 7.23, "formation_energy_eV_per_atom": -0.391, "band_gap_eV": 0.0, "magnetic_order": "none"}, "notes_on_the_results": {"notes": ["Relaxed Ni₂NbAl: space group Fm-3m, 4 atoms in the primitive cell, 13.62 Å³ per atom, 7.23 g/cm³", "Neighbours: Ni has 4 Nb at 2.61 Å, 4 Al at 2.61 Å and 6 Ni at 3.01 Å. Nb has 8 Ni at 2.61 Å and 6 Al at 3.01 Å. Al has 8 Ni at 2.61 Å and 6 Nb at 3.01 Å.", "Formation energy: −0.391 eV per atom, from ferromagnetic fcc Ni (space group Fm-3m), bcc Nb (space group Im-3m) and fcc Al (space group Fm-3m).", "Magnetism: no moments. No lower state came from starting with parallel spins.", "Band gap (LAK): none, so it is a metal. The density of states at the Fermi level, averaged over about 0.1 eV, is 0.56 per eV per atom."]}, "run_times": {"this_calculation": ["VASP, LAK single point, 3 runs (4 atoms, light settings): from 44 s (432 k-points) to 98 s (432 k-points, spin-polarised) on 4 vCPUs (AMD EPYC), summing to 3.7 min.", "The learned potential PET-OMat, finite-difference Hessian to precondition DFT's relaxation, 2 runs (4 atoms): 7 to 8 s each on 4 vCPUs (Intel Xeon).", "VASP, LAK relaxation, 2 runs (4 atoms, 3 steps): 2.6 min (7×7×7 k-mesh) and 6.6 min (2,000 k-points) on 4 vCPUs (AMD EPYC).", "VASP, LAK single point with band energies (4 atoms, 9×9×9 k-mesh, bands at 83 k-points): 3.8 min on 4 vCPUs (AMD EPYC).", "Together these used 67 vCPU-minutes."]}}